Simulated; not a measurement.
{"material": "amorphous Bi₅₈Hf₂₄Ta₁₈ oxide", "nominal_atomic_percent": {"Bi": 20.71, "Hf": 8.57, "O": 64.29, "Ta": 6.43}, "how_its_cells_were_made": "The learned potential PET-MAD-S 1.6 cooled 6 melts of about 100 atoms (starting temperature 3600 to 4500 K) at 80 to 98 K/ps, with its pressure corrected to DFT's, to 45% of their starting temperature, and then to 300 K in a few ps. VASP, in r²SCAN+rVV10 without spin, then relaxed each glass's atoms and volume at 0 K. Springs kept the hot anions from pairing. So fast a quench leaves more disorder than a real glass has, and the composition may really crystallise or unmix.", "cell": "Number 6 of 6. One cell's values scatter about the glass's.", "atoms_in_the_cell": {"Bi": 21, "Hf": 8, "O": 65, "Ta": 7}, "structure": {"method": "A learned potential's quench, last relaxed in r²SCAN+rVV10 by our DFT code.", "cubic_cell_side_angstrom": 11.593, "positions_angstrom": {"Bi": [[8.68, 9.66, 3.34], [10.04, 5.39, 2.57], [2.66, 8.32, 0.09], [6.43, 0.54, 4.29], [10.35, 3.29, 6.02], [0.38, 8.53, 2.54], [5.42, 4.09, 10.16], [6.21, 6.08, 2.05], [0.21, 2.3, 2.73], [3.24, 6.7, 8.79], [5.15, 9.74, 6.47], [10.82, 11.03, 5.53], [8.26, 10.63, 8.35], [6.09, 8.5, 10.41], [3.89, 3.39, 1.97], [4.44, 0.33, 9.58], [9.29, 3.01, 10.09], [10.59, 11.09, 0.09], [7.47, 6.06, 8.13], [10.21, 7.41, 6.08], [3.7, 2.54, 5.22]], "Hf": [[10.94, 5.48, 8.7], [0.18, 1.19, 8.66], [2.01, 8.32, 5.88], [7.06, 4.12, 4.83], [6.9, 11.26, 0.67], [1.57, 5.17, 4.82], [2.55, 11.14, 4.27], [4.63, 6.25, 5.15]], "O": [[7.45, 1.57, 0.64], [8.11, 3.06, 6.27], [9.88, 2.24, 3.68], [2.43, 4.25, 3.26], [4.95, 7.66, 1.31], [11.5, 5.1, 10.6], [4.29, 0.47, 4.88], [2.49, 6.28, 10.81], [8.76, 3.84, 1.51], [10.44, 7.65, 3.64], [7.11, 2.56, 3.38], [0.12, 9.4, 6.62], [4.92, 4.91, 0.94], [10.84, 7.45, 8.26], [5.71, 2.75, 5.87], [0.9, 8.65, 10.45], [6.49, 0.39, 7.16], [10.02, 5.34, 6.8], [4.02, 8.6, 9.97], [1.03, 6.46, 1.53], [10.75, 0.93, 6.98], [1.4, 5.35, 8.27], [4.31, 1.14, 11.57], [6.85, 8.84, 8.41], [11.35, 4.52, 4.05], [4.99, 10.05, 0.69], [1.23, 9.47, 4.27], [3.22, 2.09, 7.14], [2.51, 3.67, 0.42], [5.93, 9.82, 4.43], [8.26, 1.78, 8.68], [6.35, 5.63, 6.05], [10.7, 3.29, 8.44], [10.29, 1.3, 1.33], [1.08, 0.68, 4.83], [1.15, 3.67, 6.23], [6.72, 4.09, 8.42], [3.08, 10.08, 5.95], [1.61, 2.51, 9.13], [11.55, 3.96, 1.4], [2.73, 6.9, 4.5], [1.9, 8.2, 7.92], [10.39, 9.97, 2.14], [5.52, 0.0, 2.39], [5.94, 6.3, 9.7], [10.57, 1.15, 10.18], [5.5, 7.49, 3.69], [8.6, 10.66, 11.5], [1.05, 11.01, 8.74], [9.02, 5.28, 9.47], [3.8, 4.35, 8.88], [3.49, 9.87, 2.76], [2.32, 10.68, 0.24], [6.2, 11.03, 10.25], [7.13, 9.31, 1.89], [5.43, 2.07, 9.03], [0.57, 6.8, 5.7], [2.68, 0.82, 2.56], [10.21, 9.89, 9.21], [4.24, 7.78, 6.45], [8.13, 0.05, 2.71], [3.36, 4.86, 6.05], [8.9, 10.2, 6.37], [5.38, 4.82, 3.7], [8.52, 5.16, 4.07]], "Ta": [[2.32, 3.65, 7.86], [8.58, 2.11, 2.13], [0.31, 9.2, 8.76], [5.28, 9.15, 2.59], [6.79, 2.2, 7.56], [3.64, 11.45, 1.23], [1.21, 5.05, 0.33]]}}, "density": {"method": "The volume that VASP's r²SCAN+rVV10 gave after the learned potential's quench.", "known_error": "It was 4% from the measured density (root mean square) in 45 oxide glasses and dense films.", "g_per_cm3": 8.66}, "thermal_conductivity": {"method": "Calculated by the harmonic theory of Allen and Feldman, in r²SCAN+rVV10 without spin, by our plane-wave PAW DFT code. That relaxed the cell's atoms again at its volume, to 0.003 eV/Å, and found its force constants by perturbation theory, at 500 eV and Γ. They were interpolated to 4×4×4 wavevectors, with the long-ranged forces of the Born charges. A mode's diffusivity sums its couplings to the others by the heat flux, and we gave that sum's delta function a Gaussian's standard deviation of 0.87 meV, which is four spacings of the lower half of the modes. The modes have Bose–Einstein statistics, and the structure is frozen at every temperature. Anharmonicity, the long free paths of sound waves, any electrons' heat and a film's interfaces are left out.", "known_error": "It usually reads low, and it failed its check on films. For about 55 bulk oxide glasses at room temperature, it gave a median 0.8 of the measured value, and 0.65 to 1.1 for eight in ten. About a quarter of those were measured as diffusivities, which we multiplied by our own heat capacities. For 19 oxide and nitride films the median was 0.8 too, but that range was 0.5 to 1.6, and it predicted the changes between one laboratory's films no better than assuming none. In–Zn and In–Ga–Zn oxides read 0.45 to 0.75, and no oxide of Hf or Zr could be checked. Other temperatures are nearly unchecked, and the cold values can be much lower still, as Si₃N₄'s was at 100 K.", "at_300_k_w_per_m_k": 0.567, "along_x_y_and_z_at_300_k_w_per_m_k": [0.585, 0.597, 0.518], "by_temperature_w_per_m_k": {"100 K": 0.298, "150 K": 0.398, "200 K": 0.473, "250 K": 0.528, "300 K": 0.567, "400 K": 0.615, "500 K": 0.641, "600 K": 0.657}}, "dielectric_response": {"method": "Perturbation theory in r²SCAN+rVV10 by our DFT code, on a shifted 2×2×2 mesh, with the ions' part from the harmonic modes at Γ. One soft mode can dominate that part in a cell.", "known_error": "These weren't themselves checked against measurements. In 356 oxide cells both constants were a median 2% above those of a method in VASP, whose static constant erred by about 25% against measured oxides. That one was 1.6 to 1.8 times too high for five of nine films with much La or Zr, and only 0.4 to 0.6 of the four highest measured constants, those of Nb₂O₅, SrTa₂O₆, LaLuO₃ and a bismuth borate.", "electronic_dielectric_constant": 4.92, "static_dielectric_constant": 26.7, "mean_born_charges_e": {"Bi": 4.16, "Hf": 5.03, "O": -2.62, "Ta": 6.08}}, "run_times": ["r²SCAN+rVV10 relaxation, perturbation theory with a field and Allen–Feldman sums in our DFT code (101 atoms): 816 s on 16 vCPUs (AMD EPYC)."]}